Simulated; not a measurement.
{"formula": "NbV2Ga3", "space_group": "Cmmm", "property": "electric field gradients and quadrupole couplings", "method": {"name": "r²SCAN", "program": "dft", "known_error": "In our tests on 74 crystals, none a known magnet or with a U, 83 quadrupole couplings lay typically 10% from the measured ones, but small ones can be far off, and in four salts with nearly degenerate d orbitals Fe's Mössbauer splittings were mostly 1.6 to 3 times too large."}, "notes": ["The gradients are for atoms at rest. Vzz is the tensor's principal value of largest size. A coupling is the size of eQVzz/h, for the isotope's tabulated quadrupole moment Q (Stone, IAEA, INDC(NDS)-0833, 2021). A site's number counts its element's sites in the structure's order.", "The gradients are those of the magnetic state, whose order, uneven filling of the orbitals or slight distortion can give a site a gradient or an asymmetry that the structure's symmetry forbids. Where it makes a site's atoms differ, the largest is given. An NQR line leaves out the hyperfine field of that order, which would split it."], "caution": "Some of these results are doubtful; see the notes after them.", "values": {"sites": {"Nb": {"Vzz_1e21_V_per_m2": 5.18, "asymmetry": 0.0, "isotope": "93Nb", "quadrupole_coupling_size_MHz": 40.1, "highest_NQR_line_MHz": 6.68}, "V": {"Vzz_1e21_V_per_m2": 3.7, "asymmetry": 0.31, "isotope": "51V", "quadrupole_coupling_size_MHz": 4.66, "highest_NQR_line_MHz": 0.989}, "Ga1": {"Vzz_1e21_V_per_m2": -7.44, "asymmetry": 0.57, "Vzz_axis": "along c", "isotope": "69Ga", "quadrupole_coupling_size_MHz": 30.8, "highest_NQR_line_MHz": 16.2}, "Ga2": {"Vzz_1e21_V_per_m2": -7.99, "asymmetry": 0.25, "Vzz_axis": "along c", "isotope": "69Ga", "quadrupole_coupling_size_MHz": 33.0, "highest_NQR_line_MHz": 16.7}}}, "structure": {"cell": {"a": 3.901, "b": 11.525, "c": 3.983}, "sites": [["Nb", "2a", 0, 0, 0], ["V", "4i", 0, 0.3243, 0], ["Ga", "2c", 0.5, 0, 0.5], ["Ga", "4j", 0, 0.1691, 0.5]], "relaxed_in": "r²SCAN", "starting_structure": "a calculated one from the Alexandria database"}, "ground_state": {"method": "r²SCAN", "program": "dft", "energy_above_hull_meV_per_atom": 56, "magnetic_order": "antiferromagnetic"}, "notes_on_the_results": {"notes": ["By Löwdin's projections, Ga1's p orbital along the axis of Vzz holds 0.94 electrons, and the two across it 0.73 each on average; Ga2's p orbital along the axis of Vzz holds 0.97 electrons, and the two across it 0.75 each on average. These counts move charge from anions to cations, so they compare only between sites with like neighbours, and to about 0.03 electron. In our tests such counts followed large changes of a gradient, but not always those of about 10%.", "At Nb and V, a coarser mesh of k-points may change the gradient by up to a quarter, or by 0.04 × 10²¹ V/m² where it is small.", "The remaining notes are on the crystal's structure and ground state.", "Only some starts reach its moments, and DFT often gives such a metal moments that the real one lacks, so this one's may not be real."]}, "run_times": {"this_property": ["r²SCAN single point with electric field gradients, 2 runs (12 atoms, spin-polarised): 31 s (540 k-points) and 38 s (1,080 k-points) on 16 vCPUs (Intel Xeon).", "r²SCAN single point (12 atoms, 640 k-points, spin-polarised): 51 s on 16 vCPUs (Intel Xeon).", "Together these used 32 vCPU-minutes."]}}